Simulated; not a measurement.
{"formula": "Y4CTe3", "space_group": "Cmmm", "property": "plasma frequency and Fermi velocity", "method": {"name": "r²SCAN+rVV10", "program": "The DFT code and BoltzTraP2 26.3.1", "known_error": "In our tests on 28 metals, its plasma frequencies missed the measured ones by 13% in the median and were mostly too high, most of all in the magnets Fe and FeSn, at 1.7 and 2.6 times the measured."}, "notes": ["BoltzTraP2 interpolated the bands from 443 irreducible k-points. The sums over the Fermi surface are at 300 K, without spin–orbit coupling. The plasma frequency is Drude's, unscreened. All electrons are taken to have one mean free path λ, which isn't calculated. Correlations that make electrons heavier are left out."], "values": {"plasma_frequency_eV": 2.57, "rms_fermi_velocity_1e5_m_per_s": 4.55, "resistivity_times_mean_free_path_1e-16_ohm_m2": 35.6, "lowest_plasma_frequency_eV": 2.2, "highest_plasma_frequency_eV": 2.86, "resistivity_times_mean_free_path_along_best_axis_1e-16_ohm_m2": 30.4, "resistivity_times_mean_free_path_along_worst_axis_1e-16_ohm_m2": 46.1}, "structure": {"cell": {"a": 8.534, "b": 11.957, "c": 4.068}, "sites": [["Y", "4g", 0.3006, 0, 0], ["Y", "4j", 0, 0.2915, 0.5], ["C", "2c", 0.5, 0, 0.5], ["Te", "2d", 0, 0, 0.5], ["Te", "4e", 0.25, 0.25, 0]], "relaxed_in": "r²SCAN+rVV10", "starting_structure": "a calculated one from the Alexandria database"}, "ground_state": {"method": "r²SCAN+rVV10", "program": "dft", "energy_above_hull_meV_per_atom": 33, "magnetic_order": "none"}, "notes_on_the_results": {"notes": ["The plasma frequency is 2.86 eV along c, 2.60 along a and 2.20 along b, with a root mean square of 2.57. On their own k-mesh, these sums have 0.32 states per eV and atom at the Fermi level.", "The resistivity times λ is 30.4 × 10⁻¹⁶ Ω m² along c, 33.7 along a and 46.1 along b, with a harmonic mean of 35.6."]}, "run_times": {"this_property": ["r²SCAN+rVV10 single point with band energies, 5 runs (8 atoms, 240 k-points): from 8 s (bands at 72 k-points) to 20 s (bands at 320 k-points) on 16 vCPUs (AMD EPYC), summing to 72 s.", "BoltzTraP2, band interpolation and Boltzmann transport, 3 runs (8 atoms, 2 bands): from 3 s (72 irreducible k-points) to 3 s (443 irreducible k-points) on 4 vCPUs (AMD EPYC), summing to 9 s.", "Together these used 20 vCPU-minutes."]}}